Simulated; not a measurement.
{"formula": "ZrGeTe4", "space_group": "Cmc2_1", "property": "relaxed structure and ground state", "method": {"name": "r²SCAN", "program": "VASP 6.6.1", "in_general": "The crystal is relaxed with density functional theory in VASP, a plane-wave PAW code, using r²SCAN, a meta-GGA functional, with spin. DFT starts from a learned potential's guess (PET-MAD or PET-OMat) where that lies near the starting structure, and from the starting structure too where the guess goes far. A few collinear magnetic orders are tried wherever a moment survives, and the relaxation keeps the starting symmetry unless such an order lowers it. All this is at 0 K, for perfectly ordered crystals, without zero-point energy, spin–orbit coupling, a Hubbard U or long-range dispersion forces. VASP gives the energies, forces and stresses, and our own optimiser moves the atoms and the cell, with the stress corrected for the finite cutoff.", "caveats": ["Spin–orbit coupling, which is left out, may narrow or close this gap. In our tests on 257 tellurides, pooled over methods from PBE and r²SCAN to hybrids and G₀W₀, it took 0.2 eV off the gap in the median, and up to 0.6."]}, "values": {"volume_Å3_per_atom": 31.42, "density_g_per_cm3": 5.94, "formation_energy_eV_per_atom": -0.601, "cohesive_energy_eV_per_atom": 3.7, "band_gap_eV": 0.58, "least_direct_gap_eV": 0.69, "magnetic_order": "none"}, "structure": {"cell": {"a": 4.028, "b": 16.781, "c": 11.154}, "sites": [["Zr", "4a", 0, 0.1557, 0], ["Ge", "4a", 0, 0.2713, 0.1912], ["Te", "4a", 0, 0.1245, 0.7264], ["Te", "4a", 0, 0.2239, 0.4226], ["Te", "4a", 0, 0.3961, 0.6842], ["Te", "4a", 0, 0.474, 0.4688]], "relaxed_in": "r²SCAN", "starting_structure": "a measured one from the Crystallography Open Database", "before_relaxation": {"space_group": "Cmc2_1", "cell": {"a": 3.979, "b": 15.93, "c": 10.996}, "sites": [["Zr", "4a", 0, 0.1516, 0], ["Ge", "4a", 0, 0.2722, 0.1904], ["Te", "4a", 0, 0.1187, 0.7267], ["Te", "4a", 0, 0.221, 0.4236], ["Te", "4a", 0, 0.4, 0.6875], ["Te", "4a", 0, 0.4846, 0.4709]]}}, "measured": ["Measured at 150 K: a = 3.979 Å, b = 15.930 Å and c = 10.996 Å (Lee et al., Acta Crystallographica E, 2007; COD 2215468). The relaxed volume is 8.2% larger. In the measured cell, the relaxed fractional coordinates put every atom within 0.17 Å of its measured place."], "notes_on_the_results": {"notes": ["Relaxed ZrGeTe₄: space group Cmc2_1, 12 atoms in the primitive cell, 31.42 Å³ per atom, 5.94 g/cm³", "Neighbours: Zr has 1 Ge at 2.88 Å and 7 Te (4 at 2.98, 2 at 3.01 and 1 at 3.10 Å). Ge has 5 Te (3 at 2.70 and 2 at 3.46 Å) and 1 Zr at 2.88 Å [2 more Te at 3.61 Å]. Te1 has 2 Ge at 2.70 Å (97° apart) and 1 Zr at 3.10 Å. Te2 has 1 Ge at 2.70 Å and 2 Zr at 2.98 Å. Te3 has 1 Te at 2.74 Å, 2 Zr at 3.01 Å and 2 Ge at 3.46 Å. Te4 has 1 Te at 2.74 Å and 2 Zr at 2.98 Å.", "The strongest bonds, judged by their lengths, form layers, and the shortest contact between those is Te–Te at 3.85 Å.", "DFT ends in this structure both from the starting structure and from a learned potential's guess.", "Formation energy: −0.601 eV per atom, from ω-Zr (space group P6/mmm, lower in r²SCAN than its usual form), Ge (space group Fd-3m) and trigonal Te (space group P3_121).", "Magnetism: no moments survive from a start with parallel spins.", "Band gap (r²SCAN): 0.58 eV, indirect, from the zone-boundary point k = (0, 1, 0) to the zone-boundary point k = (0, 0, 0.5). The least direct gap is 0.69 eV, at the zone-boundary point k = (0, 1, 0). Spin–orbit coupling, which is left out, may narrow or close this gap. In our tests on 257 tellurides, pooled over methods from PBE and r²SCAN to hybrids and G₀W₀, it took 0.2 eV off the gap in the median, and up to 0.6. Here k is in the reciprocal axes of the conventional cell."]}, "run_times": {"this_calculation": ["VASP, r²SCAN single point, 4 runs (12 atoms): from 8.7 min (20 k-points, spin-polarised, light settings) to 11 min (80 k-points) on 4 vCPUs (AMD EPYC), summing to 39 min.", "The learned potential PET-OMat, finite-difference Hessian to precondition DFT's relaxation, 3 runs (12 atoms): 10 to 12 s each on 4 vCPUs (AMD EPYC), summing to 33 s.", "VASP, r²SCAN relaxation, 3 runs (12 atoms): from 4.2 min (20 k-points, 4 steps) to 8.9 min (48 k-points, 5 steps) on 16 vCPUs, summing to 18 min.", "VASP, r²SCAN single point with band energies (12 atoms, 81 k-points, bands at 81 k-points): 4.2 min on 16 vCPUs (Intel Xeon).", "Together these used 8.5 vCPU-hours."]}}